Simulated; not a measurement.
{"formula": "InSn2VCl8", "space_group": "P-1", "property": "effective masses", "method": {"name": "r²SCAN+U+rVV10 without spin–orbit coupling or phonons, as the bare bands' conductivity masses, averaged over each edge's carriers at 300 K", "program": "The DFT code and BoltzTraP2 26.3.1"}, "notes": ["A carrier's mass is the harmonic mean over directions.", "The distance to the next band is the least at one k-point, among the states within 0.1 eV of the edge.", "A density-of-states mass is that of one band with both spins which would hold as many carriers.", "The moments are held in their order, which a real crystal may have lost at 300 K. Another order, even of nearly the same energy, can halve or double a heavy mass.", "Values are capped at 50 mₑ. A heavier mass is only rough, and the interpolation's noise can make it far too light.", "These masses can depend strongly on the U, and with the same U two codes differed by a quarter in one of our tests. Real carriers in such a crystal may hop as small polarons, which are left out.", "Coordinates of k are in the reciprocal axes of the conventional cell.", "The remaining notes are on the crystal's structure and ground state.", "In our tests on five chlorides and bromides, the gap in r²SCAN with a U was up to 1.5 eV too narrow.", "r²SCAN+U+rVV10 can choose the wrong magnetic order, or give one to a crystal that really has none."], "caution": "Some of these results are doubtful; see the notes after them.", "values": {"electron_mass_mₑ": 6.2, "electron_masses_by_direction_mₑ": {"along b": 2.7, "at 3° from c": 9.3, "at 2° from the normal to the bc plane": "over 50"}, "electron_density_of_states_mass_mₑ": 4.2, "effective_density_of_conduction_states_at_300_K_per_cm3": 2.2e+20, "conduction_bottom_at": "zone-boundary point k = (0, 0, 0.5)", "distance_to_the_next_conduction_band_of_its_spin_eV": 1.25, "distance_to_the_conduction_bottom_of_the_other_spin_eV": 1.26, "hole_mass_mₑ": 3.2, "hole_masses_by_direction_mₑ": {"at 15° from the normal to the ab plane": 1.3, "at 7° from [110]": 6.8, "at 13° from [1−10]": 21}, "hole_density_of_states_mass_mₑ": 5.0, "effective_density_of_valence_states_at_300_K_per_cm3": 2.8e+20, "valence_top_at": "near k = (−0.31, 0.22, 0.14)", "distance_to_the_next_valence_band_of_its_spin_eV": 0.15, "distance_to_the_valence_top_of_the_other_spin_eV": 0.16}, "structure": {"cell": {"a": 6.35, "b": 6.502, "c": 8.199, "alpha": 88.88, "beta": 71.71, "gamma": 96.58}, "sites": [["In", "1a", 0, 0, 0], ["Sn", "2i", 0.3661, 0.4513, 0.2694], ["V", "1b", 0, 0, 0.5], ["Cl", "2i", 0.1, 0.7044, 0.6148], ["Cl", "2i", 0.2115, 0.2109, 0.6365], ["Cl", "2i", 0.2508, 0.5595, 0.0048], ["Cl", "2i", 0.3324, 0.042, 0.2377]], "relaxed_in": "r²SCAN+U+rVV10 (U = 1 eV on V)", "starting_structure": "a calculated one from the Alexandria database"}, "ground_state": {"method": "r²SCAN+U+rVV10", "program": "dft", "energy_above_hull_meV_per_atom": 86, "magnetic_order": "ferromagnetic", "kind_of_order_is_decided_in_this_method": false}, "notes_on_the_results": {"notes": ["Electrons, whose edge lies at the zone-boundary point k = (0, 0, 0.5): 2.72 mₑ along b, 9.29 at 3° from c and 150 at 2° from the normal to the bc plane, with a harmonic mean of 6.23. Their density-of-states mass, that of one band with both spins which would hold as many carriers as all their valleys do, is 4.21 mₑ. At the edge's own wavevector, the next band of its spin lies 1.57 eV higher. Among the states within 0.1 eV of the edge, that vertical distance falls to about 1.25 eV. The other spin's edge lies about 1.26 eV higher.", "The gap of these bands, 1.15 eV, is well under HSE06's, 2.18, but HSE06 can overstate the gaps of such compounds, so either may be the nearer.", "The remaining notes are on the crystal's structure and ground state.", "The crystal's relaxation moved far from the starting structure.", "The magnetic order is undecided, since the lowest states are too close to rank with confidence.", "The gap depends on the order: in r²SCAN+U+rVV10 and on the same k-points, another state, with opposed spins and no net moment, has a gap that is 0.10 eV wider."], "on_the_method": {"known_error": "We have no test on magnets or on bands as narrow as its electrons' and holes', whose masses depend strongly on the functional and the U, and whose real carriers often hop as small polarons."}}, "run_times": {"this_property": ["r²SCAN+U+rVV10 single point with band energies, 6 runs (12 atoms, 144 k-points, spin-polarised): from 22 s (bands at 1 k-point) to 74 s (bands at 268 k-points) on 16 vCPUs (Intel Xeon), summing to 4.7 min.", "BoltzTraP2, band interpolation and Boltzmann transport (12 atoms, 5 bands, 620 irreducible k-points): 13 s on 4 vCPUs (AMD EPYC).", "Together these used 77 vCPU-minutes."]}}